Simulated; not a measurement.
{"film": "Co", "face": "Co(0001)", "precursor": "Co(iPr-amd)2", "co_reactants": ["HCOOH"], "abbreviations": {"HiPr-amd": "N,N'-diisopropylacetamidine, C8H18N2", "iPr-amd": "N,N'-diisopropylacetamidinate, C8H17N2"}, "about": "A calculated cycle of thermal atomic layer deposition (ALD), in growth on one face of the film itself, so it says nothing of nucleation on another material. Its values are calculated, and use a measurement only where they say so. The precursor and the process may never have been tried, and volatility wasn't calculated. * marks an adsorbed species, (g) a gas and (s) a solid. Formulas show which atoms are joined, and no multiple bonds.", "caveat": "In rev-vdW-DF2's tests of this slab with Cl, CO and an adatom, a finer k-mesh than the energies' moved an energy of adsorption by up to 0.02 eV (1.2%), a wider cell (where the site was the same) by 0.01 eV (0.7%), and more held layers by 0.02 eV (0.9%), where the percentages are of those energies' mean size. r²SCAN+rVV10 makes the clean slab a stronger magnet than rev-vdW-DF2 does (1.80 μB an atom against 1.67), and can stand apart on it: counted from CH₄ and H₂, it puts a C atom 0.67 eV higher, against at most 0.13 on the pure metals without spin.", "series": ["Thermal ALD on Co(0001) with HCOOH, in which the metal's precursor changes", "Thermal ALD on Co(0001) from Co(iPr-amd)2, in which the co-reactant changes", "Thermal ALD from Co(iPr-amd)2 and HCOOH, in which the film or its face changes"], "conditions": "Co(iPr-amd)2 at 10 Pa for 2 s, then HCOOH at 100 Pa for 10 s, each followed by 5 s in vacuum.", "method": {"slab": "The slab was cut from the crystal at rev-vdW-DF2's lattice (a = 2.478, c = 4.003 Å), and is 6.0 Å thick, with its lowest 50% of atoms held. It's a magnet in rev-vdW-DF2, with up to 1.7 μB on an atom, and the learned potentials that proposed its structures take no spin.", "dft": "Plane-wave PAW DFT in our DFT code. Each adsorbed fragment and each step was calculated alone on a slab about 11 to 14 Å wide. Learned potentials proposed poses and paths, and rev-vdW-DF2 gave the structures and the adsorbates' harmonic vibrations. r²SCAN+rVV10, optB88-vdW and RPBE are single points on those. optB88-vdW is close kin to rev-vdW-DF2, so their agreement shows little. RPBE has no dispersion, and can leave a molecule unbound on those structures, which acts as a false barrier to its landing, so its kinetics means little for bulky precursors.", "network": "The steps were listed by rule: the loss of each ligand, the scissions of small fragments, chosen transfers of H and of ligands, and the ways to volatile products. A step outside that list may be faster. A metal complex or silane that any of our cycles doses is taken only in the pose in which it lands, even where a step makes it on the face. Some have a form that is lower by 0.2 to about 2 eV, so such a step can be far too slow. A larger ligand breaks down only by the one or two routes that a rough search with the learned potential PET-MAD found easiest, and takes H in one order. That choice matters: for one Ru precursor, adding other cycles' carbon fragments cut the growth 7 to 600 times, and the precursor's own deposition thousands of times.", "rates": "Harmonic transition-state theory, on the adsorbates' own modes less a saddle's lowest, with those under 50 cm⁻¹ raised to that, and ideal gases with their full entropy. There's no tunnelling, and equivalent paths count once. Diffusion and a molecule's landing in its adsorbed state are assumed to have no barrier. An atom joins or leaves a solid, with no barrier, as a bare adatom. On a flat face a lone one usually lies well above the solid, so the last ligand may leave more easily at a real step or island. A metal atom can also do so with one of the face's O, as at a kink, and in a further run with one halogen. Either can give etching, which may or may not be real. Where DFT's layers of a compound film's own elements, or of Al or Zn, gather into islands, atoms also pass straight between those and the solids, which can speed etching as well as growth, though a step's values are a lone adatom's. Other atoms first have to leave theirs.", "simulation": "Our own mean-field rate equations, with 15 sites a nm² and nothing fitted to measurements, ran from the clean face for up to 100 cycles. Residues can go on building up for thousands, so even a growth that isn't marked as still changing may later fall, or stop. By-products never return, one with a metal, Si or B but no C or H leaves no faster than its vapour pressure in that functional allows (where it isn't also a reactant, and the calculated solids and 100 Pa of O2 can make it up; RPBE's is often many powers of ten above the others', and can give false etching), and the face keeps its structure. In a cycle, residues stay on top and block the face, and a solid that their chemical potentials favour is only noted. The precursor was also run by itself, on the steps that all its cycles on this face share, and once more with its metal's carbides, nitrides, oxides and phosphides free to grow and one atomic layer of the film within reach. Any carbon of its own can also become graphite, with no barrier, in a third such run, and in no other. In those three its own O, and its N except on a nitride, are crowded as its other fragments are. No other solid has a surface of its own, so the model can miss the growth of an oxide that ends a real window. The cycles ended sooner only where they repeated exactly, or were very slow to integrate. Any others are marked as still changing if their deposit varied by over 5% plus 0.005 atoms a nm² in the last 30, unless they swing. A swing's mean can depend on the time steps. Bare foreign adatoms that are under 1e-20 a site name no solid, unless the face also holds islands of them, or bare carbon chains.", "crowding": "A fragment's binding weakens as in DFT's layers of it, or of one with the same two or more atoms other than H, and steeply beyond the densest, which a small cell can make too sharp for a large ligand. Any other, and NH3, is raised by the layer's spreading pressure times its van der Waals footprint, and if it's volatile by at most its binding. Any attraction in DFT's layers is left out, unless single atoms gather into islands. A gas with a calculated vapour pressure counts as volatile above 1e-4 Pa, a sharp switch that can itself start or stop the growth. Only this cycle's own layers lend their curves, so another cycle on this face may crowd the same fragment differently. A molecule that may lie on top of the layer takes almost no room, so one that evaporates slowly can pile up past a layer. A metal complex's saddle is raised as its reactants are, and any other by the mean of its two sides. There are no hydrogen bonds between unlike species, so NH3 and H2O are hindered too much. In 5678 of our rev-vdW-DF2 calculations of a fragment or a saddle in a layer of another, made after this rule was chosen, the mean rise was 0.52 eV, and 0.80 eV by this rule, whose mean error was 0.50 eV (77% of the rises' mean size). 40% of those layers were of O, CO, Cl or F, and 75% on pure metals. A full layer can jam, since a step's products need their whole size in it, which can give a false lack of growth. Growth can be very sensitive to those sizes: making one residue 7% smaller cut one cycle's a hundredfold, and giving fragments that differ only in H their own sizes, in place of one, moved some onsets by over 200 K, in several functionals alike. The model also assumes that H crowds only H, that bare metal atoms crowd only each other, that a co-reactant's own O, N, halogen, Si, B, Al or Zn species crowd only each other (but for O beside a halide or oxide precursor), and that all the rest crowd each other. In DFT's layers those groups do crowd each other. The assumption stands in for a real layer's defects and for reactions on top of it, so the groups' amounts can add up to more than a real face holds. One further run has a single group. Where a layer was calculated in two cells, and its lone fragment binds more strongly in the wider one than in the narrower, that gain is left out, as is any smaller repulsion."}, "checks_against_measurements": ["This model missed our pass mark against published processes (70% of each outcome right, and temperatures within 50 K, better than guessing their median and 75% in order). So did an earlier version, whose cases guided its changes. It ran at its own doses, on flat faces, and is fitted to no case, but wasn't built blind to any. Growth counted, self-limited or not, at any temperature that the paper tried, unless one foreign solid stayed favoured. The figures are rev-vdW-DF2's. Its new cases are too few for a pass. Of 6 processes that grew the metal, it grew it in 3, but all of those are just old cases with one more dose. In 6 that grew an oxide or a nitride, it grew no metal, but nothing else either. For 7 precursors, its temperatures of decomposition were a mean 219 K from the published ones (42% of the absolute temperature; +162 K with its sign), or 120 K (23%; +40 K) if their carbon can become graphite, against 85 K for guessing their median. Many of the published ones are only upper bounds, and one is disputed. On the old cases, which are no test of the changes, it grew the metal in 19 of the 24 that did (RPBE in 4, and rev-vdW-DF2 in 2 if every adsorbate crowds every other), and wrongly in 3 of the 11 that didn't. It was off by 78 K (16%; +58 K) in 18 lowest reported temperatures of growth, against 47 K for guessing, and by 267 K (50%; +255 K) in 8 of decomposition, or 126 K (24%; +37 K) with graphite, against 86 K. Temperatures outside 50 to 650 °C count as those ends, and without graphite 9 of the 15 precursors didn't decompose below 650 °C. Most of the processes that grew the metal burn the ligands of Ru, Rh or Ir, and none confirms the model's growth from a chloride, or of a silicide or an aluminide.", "The model also missed our pass mark on published processes for Co, Cu, Ni, Pt, W and four nitrides, with no silicide or aluminide among them. They were listed beforehand, but the model was then changed after runs on closely related cycles, and a few weren't calculated. In rev-vdW-DF2 it grew the metal in 13 of 15 that did (7 if every adsorbate crowds every other, and 4 in RPBE), though two of those were only a Cu precursor's own decomposition. The count stayed at 13 until more of nitrogen's steps were added, which made it 14, but that came after these results had been seen, so the gain is no test. It grew the metal in just 2 of 12 more that had been set aside as poorer tests. It grew a conducting nitride in 2 of 10 that did, and only from 450 °C. Of 28 that gave an oxide, another nitride or nothing, it wrongly grew the conductor in 11 (4 with that crowding), and nothing in 14. With O₂ or O₃ as the only co-reactant, all 12 processes of Co, Cu, Ni and W really gave oxides, but it gave the metal in 7. It was off by a mean 122 K (23% of the absolute temperature; +89 K with its sign) in 11 lowest reported temperatures of growth, most of all on the nitrides, against 79 K for guessing their median. In 11 temperatures of decomposition, many only bounds and none on Cu or Ni, it was off by 264 K (51%; +264 K), or 135 K (26%; +84 K) with graphite, against 66 K. Those figures count as 650 °C the 2 that didn't grow below that, and the 7 that didn't decompose (1 with graphite).", "Against the tabulated enthalpies of 26 whole reactions of 12 precursors (halides, carbonyls and RuO₄), for each molecule of precursor, the mean absolute error was 1.57 eV (47% of the mean size) in rev-vdW-DF2, 1.59 (47%) in r²SCAN+rVV10, 1.94 (57%) in optB88-vdW and 1.76 (52%) in RPBE. Every one was too far uphill in every method, so the methods' spread doesn't show this error. VASP repeated three of them in all but RPBE, and was a further 0.05 to 0.36 eV uphill (2% to 13% of the error). In rev-vdW-DF2, 93 differences between them of over 0.3 eV (5.1 on average) were 15% off, and 95% had the right sign. So rev-vdW-DF2 missed our pass mark (0.5 eV and 15%). For 3 that burn two precursors' ligands, the mean absolute error was 5.53 eV (8.9% of the mean size) in rev-vdW-DF2, 4.46 (7.1%) in r²SCAN+rVV10, 5.67 (9.1%) in optB88-vdW and 4.88 (7.8%) in RPBE. So rev-vdW-DF2 missed our pass mark (the same).", "Against 15 barriers of small molecules on Ru, Rh, Ir and NiAl, derived from measurements (three are those of functionals that match molecular beams, one of them RPBE), the mean absolute error was 0.41 eV (46% of the mean size) in rev-vdW-DF2, 0.50 (55%) in r²SCAN+rVV10, 0.35 (39%) in optB88-vdW and 0.16 (18%) in RPBE. On average rev-vdW-DF2 put the 7 from the gas 0.56 eV (77%) too low, the 5 splittings on the surface 0.29 eV (31%) too low and the 3 recombinations 0.28 eV (22%) too high. In rev-vdW-DF2, 29 differences between them of over 0.2 eV (0.87 on average) were 58% off, and 86% had the right sign. So rev-vdW-DF2 missed our pass mark (0.2 eV and 25%, with differences under 50% off and 85% right in sign). RPBE met it. Trends between faces are barely tested. No measured case had a halogen, a precursor or a large ligand, or was on Mo or a silicide.", "Against 9 binding energies of H, O and small molecules on Ru, Rh and Ir, derived from measurements, the mean absolute error was 0.33 eV (29% of the mean size) in rev-vdW-DF2, 0.49 (43%) in r²SCAN+rVV10, 0.33 (29%) in optB88-vdW and 0.29 (25%) in RPBE. In rev-vdW-DF2, all of them were too strong. RPBE's error is mostly that of NH₃ and two alkanes, which it binds too weakly or not at all. In rev-vdW-DF2, 7 differences between them of over 0.2 eV (0.61 on average) were 25% off, and 100% had the right sign. So rev-vdW-DF2 missed our pass mark (0.2 eV and 25%, with differences under 50% off and 85% right in sign). Trends between faces are barely tested. No measured case had a halogen, a precursor or a large ligand, or was on Mo or a compound."], "this_network": {"fragments": 82, "steps": {"with a saddle": 130, "with no saddle on their lowest proposed path": 2, "with an estimated top": 1, "left out for want of a value": 1}, "layers": 18, "left_out": ["CH3NH2* → CH3* + NH2*"]}, "how_steps_are_given": "Each functional's list is the reaction energy and the barrier (electronic, in eV), and log10 of the rate constant per second at 200, 300 and 400 °C. All are for the bare face, and count from reactants that lie apart, so crowding changes them. A rate is the constant times each reactant's coverage, and a landing's is for one site at its dose's pressure. The bonds and the prefactor are rev-vdW-DF2's, and the prefactor goes with the electronic barrier at 300 °C. The lists of fastest steps rank only scissions, chosen transfers and desorption, and not additions or most other reverse steps, which may be faster.", "cycle": {"simulation": "rev-vdW-DF2's at 375 °C", "outcome": "self-limited growth", "its last cycle's balance for each Co atom, to two figures, without traces but with side reactions, which an endless supply of gas can make huge": "Co(iPr-amd)2(g) + 9.3e+06 HCOOH(g) → Co(s) + 0.1 CH3CN(g) + 9.3e+06 CO2(g) + 3.9 HCN(g) + 6900 CO(g) + 9.3e+06 H2(g) + 6800 H2O(g)", "route": "One closed route along that cycle's net flows, for one unit of Co. Others run beside it, so its net reaction needn't be the balance.", "net": {"reaction": "Co(iPr-amd)2(g) + 12 HCOOH(g) → Co(s) + 4 HCN(g) + 24 CO(g) + 27 H2(g)", "electronic energy, and free energy at 200, 300 and 400 °C with each gas at 1 bar, in eV": {"rev-vdW-DF2": [40.01, 5.07, -0.74, -6.59], "r²SCAN+rVV10": [44.42, 9.48, 3.67, -2.17], "optB88-vdW": [37.79, 2.85, -2.96, -8.8], "RPBE": [33.97, -0.97, -6.78, -12.62]}, "agreement": "The functionals disagree on the sign at 300 °C, where they differ by up to 10.45 eV, or 295% of its mean size.", "by_other_methods": {"about": "Enthalpy at 298 K, partly from measurement. The gases and the solid's free atoms are in each method, in Gaussians, with rev-vdW-DF2's vibrations. The atoms condense by their elements' measured enthalpies of sublimation (CRC Handbook, 2000), and a compound forms from its elements in rev-vdW-DF2. It has no spin–orbit coupling, whose lowering of a heavy atom would put deposition further downhill. No rate or simulation uses it. Against the tabulated enthalpies of 12 reductions of gaseous halides and oxides by H₂, the mean absolute error was 0.46 eV (20% of the mean size) in ωB97M-V, 0.55 (23%) in ωB97M(2) and 0.35 (15%) in CCSD(T). So ωB97M-V missed our pass mark (0.5 eV and 15%). On the 26 reactions by which the slabs' methods were checked, the mean absolute error was 0.72 eV (21% of the mean size) in ωB97M-V, 0.85 (25%) in ωB97M(2) and 0.32 (9.4%) in CCSD(T). On the 3 that burn ligands, the mean absolute error was 1.68 eV (2.7% of the mean size) in ωB97M-V, 1.68 (2.7%) in ωB97M(2) and 0.32 (2.1%) in CCSD(T) (on the 1 that gave a value). No scored case had Rh or Ir. The double hybrid ωB97M(2) can break down on Ni and Co complexes: it gives 4.0 eV for Ni(CO)4 → Ni + 4 CO, over twice CCSD(T)'s 1.9. No scored case had Co.", "enthalpy_at_25_°C_eV": {"ωB97M-V": 28.12, "ωB97M(2)": 27.14}}}, "doses": [{"dose": "Co(iPr-amd)2", "sum": "Co(iPr-amd)2(g) → Co(s) + 4 HCN(g) + 15 H2(g) + 12 C*", "steps": [{"step": "Co(iPr-amd)2(g) → Co(iPr-amd)2*", "rev-vdW-DF2": [-3.02, 0.0, 3.6, 3.6, 3.6], "r²SCAN+rVV10": [-3.11, 0.0, 3.6, 3.6, 3.6], "optB88-vdW": [-3.23, 0.0, 3.6, 3.6, 3.6], "RPBE": [1.28, 1.28, -18.5, -16.0, -14.3]}, {"step": "Co(iPr-amd)2* → Co(iPr-amd)* + iPr-amd*", "note": "Its top is the highest of several saddles.", "rev-vdW-DF2": [-0.56, 0.71, 5.1, 6.4, 7.3], "r²SCAN+rVV10": [-0.61, 0.5, 7.5, 8.3, 8.9], "optB88-vdW": [-0.42, 0.79, 4.3, 5.7, 6.7], "RPBE": [-0.76, 1.03, 1.7, 3.6, 4.9], "bonds_at_the_saddle": "Co–N 2.87 Å", "log10_prefactor": 12.7}, {"step": "Co(iPr-amd)* → Co* + iPr-amd*", "rev-vdW-DF2": [0.1, 0.55, 6.9, 7.9, 8.6], "r²SCAN+rVV10": [0.1, 0.55, 6.8, 7.8, 8.5], "optB88-vdW": [0.12, 0.57, 6.7, 7.7, 8.4], "RPBE": [0.16, 0.85, 3.7, 5.3, 6.4], "bonds_at_the_saddle": "Co–N 2.61 Å", "log10_prefactor": 12.7}, {"step": "iPr-amd* → CH3CH(CH2)NC(CH3)NCH(CH3)CH3* + H*", "times": "2", "rev-vdW-DF2": [-0.18, 0.77, 5.5, 6.6, 7.4], "r²SCAN+rVV10": [-0.29, 0.87, 4.4, 5.7, 6.7], "optB88-vdW": [0.01, 0.94, 3.7, 5.1, 6.2], "RPBE": [0.35, 1.31, -0.3, 1.9, 3.4], "bonds_at_the_saddle": "C–H 1.58 Å", "log10_prefactor": 13.4}, {"step": "CH3CH(CH2)NC(CH3)NCH(CH3)CH3* → CH3CH(CH)NC(CH3)NCH(CH3)CH3* + H*", "times": "2", "rev-vdW-DF2": [-0.08, 0.54, 8.9, 9.7, 10.3], "r²SCAN+rVV10": [0.06, 0.83, 5.8, 7.2, 8.1], "optB88-vdW": [-0.08, 0.58, 8.4, 9.3, 10.0], "RPBE": [-0.18, 0.65, 7.7, 8.7, 9.5], "bonds_at_the_saddle": "C–H 1.70 Å", "log10_prefactor": 14.5}, {"step": "CH3CH(CH)NC(CH3)NCH(CH3)CH3* → CH3CH(CH)NC(CH3)NCH(CH2)CH3* + H*", "times": "2", "rev-vdW-DF2": [-0.06, 0.74, 6.5, 7.6, 8.4], "r²SCAN+rVV10": [-0.07, 0.92, 4.6, 6.0, 7.0], "optB88-vdW": [0.13, 0.82, 5.6, 6.9, 7.8], "RPBE": [0.39, 0.95, 4.2, 5.7, 6.8], "bonds_at_the_saddle": "C–H 1.57 Å", "log10_prefactor": 14.1}, {"step": "CH3CH(CH)NC(CH3)NCH(CH2)CH3* → CH3CH(CH)NC(CH3)NCH(CH)CH3* + H*", "times": "2", "rev-vdW-DF2": [-0.2, 0.56, 8.6, 9.4, 10.0], "r²SCAN+rVV10": [-0.4, 0.76, 6.4, 7.6, 8.5], "optB88-vdW": [-0.17, 0.52, 8.9, 9.7, 10.3], "RPBE": [-0.14, 0.48, 9.4, 10.1, 10.6], "bonds_at_the_saddle": "C–H 1.68 Å", "log10_prefactor": 14.3}, {"step": "CH3CH(CH)NC(CH3)NCH(CH)CH3* → CH3CH(C)NC(CH3)NCH(CH)CH3* + H*", "times": "2", "rev-vdW-DF2": [-0.09, 0.48, 9.0, 9.8, 10.3], "r²SCAN+rVV10": [0.47, 0.93, 4.2, 5.8, 6.9], "optB88-vdW": [-0.09, 0.5, 8.8, 9.6, 10.2], "RPBE": [-0.13, 0.51, 8.7, 9.5, 10.1], "bonds_at_the_saddle": "C–H 1.59 Å", "log10_prefactor": 14.0}, {"step": "CH3CH(C)NC(CH3)NCH(CH)CH3* → CH3CH(CH)NC(CH3)N* + CH3CHC*", "times": "2", "rev-vdW-DF2": [-0.54, 0.58, 7.8, 8.8, 9.5], "r²SCAN+rVV10": [-0.9, 0.26, 11.3, 11.6, 11.9], "optB88-vdW": [-0.5, 0.62, 7.4, 8.4, 9.2], "RPBE": [-0.53, 0.82, 5.2, 6.7, 7.7], "bonds_at_the_saddle": "C–N 2.01 Å", "log10_prefactor": 13.9}, {"step": "CH3CH(CH)NC(CH3)N* → CH3CH(C)NC(CH3)N* + H*", "times": "2", "rev-vdW-DF2": [-0.21, 0.53, 8.7, 9.5, 10.1], "r²SCAN+rVV10": [0.38, 0.8, 5.9, 7.2, 8.1], "optB88-vdW": [-0.24, 0.57, 8.3, 9.2, 9.8], "RPBE": [-0.41, 0.62, 7.7, 8.7, 9.4], "bonds_at_the_saddle": "C–H 1.69 Å", "log10_prefactor": 14.2}, {"step": "CH3CH(C)NC(CH3)N* → CH3C(N)N* + CH3CHC*", "times": "2", "rev-vdW-DF2": [-0.18, 0.75, 6.0, 7.3, 8.2], "r²SCAN+rVV10": [-0.38, 0.47, 8.9, 9.7, 10.2], "optB88-vdW": [-0.1, 0.81, 5.3, 6.7, 7.7], "RPBE": [0.06, 1.08, 2.4, 4.3, 5.7], "bonds_at_the_saddle": "C–N 2.04 Å", "log10_prefactor": 13.8}, {"step": "CH3C(N)N* → CH3CN* + N*", "times": "2", "rev-vdW-DF2": [-0.34, 0.81, 5.2, 6.7, 7.7], "r²SCAN+rVV10": [-0.01, 1.06, 2.5, 4.4, 5.8], "optB88-vdW": [-0.33, 0.78, 5.4, 6.8, 7.8], "RPBE": [-0.22, 0.84, 4.9, 6.4, 7.5], "bonds_at_the_saddle": "C–N 1.96 Å", "log10_prefactor": 13.7}, {"step": "CH3CHC* → CH2CHC* + H*", "times": "4", "rev-vdW-DF2": [-0.06, 0.84, 5.1, 6.4, 7.4], "r²SCAN+rVV10": [-0.16, 0.99, 3.6, 5.1, 6.3], "optB88-vdW": [0.1, 0.95, 4.1, 5.5, 6.6], "RPBE": [0.33, 1.13, 2.0, 3.9, 5.2], "bonds_at_the_saddle": "C–H 1.57 Å", "log10_prefactor": 13.9}, {"step": "CH2CHC* → CHCHC* + H*", "times": "4", "rev-vdW-DF2": [-0.05, 0.45, 9.6, 10.2, 10.7], "r²SCAN+rVV10": [0.1, 0.67, 7.3, 8.3, 9.1], "optB88-vdW": [-0.01, 0.5, 9.0, 9.8, 10.3], "RPBE": [0.05, 0.56, 8.4, 9.3, 9.9], "bonds_at_the_saddle": "C–H 1.66 Å", "log10_prefactor": 14.2}, {"step": "CH3CN* → CH2CN* + H*", "times": "2", "rev-vdW-DF2": [0.39, 0.87, 5.1, 6.4, 7.4], "r²SCAN+rVV10": [0.44, 1.07, 2.9, 4.7, 5.9], "optB88-vdW": [0.45, 0.96, 4.0, 5.6, 6.7], "RPBE": [0.56, 1.07, 2.9, 4.6, 5.9], "bonds_at_the_saddle": "C–H 1.60 Å", "log10_prefactor": 14.0}, {"step": "CH2CN* → CHCN* + H*", "times": "2", "rev-vdW-DF2": [0.15, 0.84, 5.3, 6.6, 7.6], "r²SCAN+rVV10": [0.02, 0.94, 4.2, 5.8, 6.8], "optB88-vdW": [0.22, 0.9, 4.6, 6.1, 7.1], "RPBE": [0.3, 0.96, 4.0, 5.6, 6.7], "bonds_at_the_saddle": "C–H 1.59 Å", "log10_prefactor": 14.0}, {"step": "CHCHC* → CHC* + CH*", "times": "4", "rev-vdW-DF2": [-0.07, 0.83, 4.9, 6.4, 7.4], "r²SCAN+rVV10": [-0.01, 0.93, 3.8, 5.5, 6.6], "optB88-vdW": [-0.05, 0.88, 4.4, 5.9, 7.1], "RPBE": [-0.01, 0.91, 4.1, 5.7, 6.8], "bonds_at_the_saddle": "C–C 2.00 Å", "log10_prefactor": 13.7}, {"step": "CHCN* → CN* + CH*", "times": "2", "rev-vdW-DF2": [-0.37, 0.61, 6.1, 7.2, 8.0], "r²SCAN+rVV10": [-0.04, 0.8, 4.1, 5.6, 6.6], "optB88-vdW": [-0.41, 0.58, 6.4, 7.5, 8.2], "RPBE": [-0.31, 0.67, 5.5, 6.7, 7.6], "bonds_at_the_saddle": "C–C 2.24 Å", "log10_prefactor": 12.6}, {"step": "CHC* → CH* + C*", "times": "4", "rev-vdW-DF2": [0.49, 1.36, -1.0, 1.4, 3.2], "r²SCAN+rVV10": [1.23, 1.84, -6.2, -2.9, -0.5], "optB88-vdW": [0.47, 1.36, -1.1, 1.3, 3.1], "RPBE": [0.66, 1.48, -2.4, 0.3, 2.2], "bonds_at_the_saddle": "C–C 1.91 Å", "log10_prefactor": 13.3}, {"step": "CH* → C* + H*", "times": "8", "rev-vdW-DF2": [0.28, 1.03, 3.3, 5.1, 6.3], "r²SCAN+rVV10": [0.4, 1.22, 1.3, 3.4, 4.9], "optB88-vdW": [0.33, 1.09, 2.7, 4.5, 5.9], "RPBE": [0.44, 1.2, 1.6, 3.6, 5.1], "bonds_at_the_saddle": "C–H 1.66 Å", "log10_prefactor": 14.2}, {"step": "CN* + H* → HCN*", "times": "2", "rev-vdW-DF2": [-0.03, 0.89, 4.2, 5.9, 7.0], "r²SCAN+rVV10": [0.04, 1.07, 2.4, 4.3, 5.7], "optB88-vdW": [-0.03, 0.91, 4.0, 5.7, 6.9], "RPBE": [-0.04, 0.91, 4.0, 5.7, 6.9], "bonds_at_the_saddle": "C–H 1.60 Å", "log10_prefactor": 13.7}, {"step": "CH* + N* → HCN*", "times": "2", "rev-vdW-DF2": [0.03, 1.24, -0.1, 2.2, 3.9], "r²SCAN+rVV10": [-0.79, 0.91, 3.4, 5.1, 6.3], "optB88-vdW": [0.06, 1.26, -0.3, 2.0, 3.7], "RPBE": [-0.16, 1.16, 0.8, 3.0, 4.5], "bonds_at_the_saddle": "C–N 1.89 Å", "log10_prefactor": 13.1}, {"step": "HCN* → HCN(g)", "times": "4", "rev-vdW-DF2": [1.91, 1.91, -3.1, 0.4, 2.8], "r²SCAN+rVV10": [2.08, 2.08, -4.9, -1.1, 1.5], "optB88-vdW": [1.76, 1.76, -1.4, 1.7, 3.9], "RPBE": [1.01, 1.01, 6.5, 8.3, 9.5], "log10_prefactor": 17.2}, {"step": "2 H* → H2*, with no saddle by assumption", "times": "15", "note": "Many starts of H2* fell apart as they relaxed on the learned potential PET-MAD, so the simulation lets it split and rejoin with no saddle, beside any path that has one. DFT didn't test that.", "reaction_energy_eV": {"rev-vdW-DF2": 0.81, "r²SCAN+rVV10": 0.94, "optB88-vdW": 0.78, "RPBE": 0.78}}, {"step": "H2* → H2(g)", "times": "15", "rev-vdW-DF2": [0.29, 0.29, 11.6, 12.0, 12.3], "r²SCAN+rVV10": [0.34, 0.34, 11.0, 11.6, 11.9], "optB88-vdW": [0.22, 0.22, 12.4, 12.7, 12.9], "RPBE": [0.02, 0.02, 13.0, 13.1, 13.1], "log10_prefactor": 14.6}, {"step": "Co* → Co(s)", "reaction_energy_eV": {"rev-vdW-DF2": -1.03, "r²SCAN+rVV10": -0.95, "optB88-vdW": -0.98, "RPBE": -0.94}}]}, {"dose": "HCOOH", "sum": "12 HCOOH(g) + 12 C* → 24 CO(g) + 12 H2(g)", "steps": [{"step": "HCOOH(g) → HCOOH*", "times": "12", "rev-vdW-DF2": [-0.65, 0.0, 5.1, 5.0, 5.0], "r²SCAN+rVV10": [-0.79, 0.0, 5.1, 5.0, 5.0], "optB88-vdW": [-0.69, 0.0, 5.1, 5.0, 5.0], "RPBE": [-0.04, 0.0, 1.8, 1.9, 2.0]}, {"step": "HCOOH* → HCOO* + H*", "times": "12", "rev-vdW-DF2": [-0.85, 0.36, 11.1, 11.5, 11.8], "r²SCAN+rVV10": [-0.94, 0.41, 10.6, 11.1, 11.4], "optB88-vdW": [-0.87, 0.37, 11.1, 11.5, 11.8], "RPBE": [-0.61, 0.47, 10.0, 10.6, 11.0], "bonds_at_the_saddle": "O–H 1.48 Å", "log10_prefactor": 14.7}, {"step": "HCOO* → HCO* + O*", "times": "12", "rev-vdW-DF2": [0.15, 0.84, 3.9, 5.4, 6.4], "r²SCAN+rVV10": [0.22, 0.85, 3.8, 5.3, 6.3], "optB88-vdW": [0.22, 0.89, 3.4, 4.9, 6.0], "RPBE": [0.51, 1.14, 0.7, 2.7, 4.2], "bonds_at_the_saddle": "O–C 1.80 Å", "log10_prefactor": 12.7}, {"step": "HCO* → CO* + H*", "times": "24", "rev-vdW-DF2": [-1.08, 0.18, 11.8, 12.1, 12.3], "r²SCAN+rVV10": [-1.0, 0.28, 10.7, 11.2, 11.5], "optB88-vdW": [-1.05, 0.18, 11.8, 12.0, 12.3], "RPBE": [-1.19, 0.15, 12.1, 12.3, 12.5], "bonds_at_the_saddle": "C–H 1.12 Å", "log10_prefactor": 13.6}, {"step": "CO* → CO(g)", "times": "24", "rev-vdW-DF2": [1.79, 1.79, -2.8, 0.4, 2.6], "r²SCAN+rVV10": [1.69, 1.69, -1.8, 1.2, 3.3], "optB88-vdW": [1.71, 1.71, -2.0, 1.0, 3.2], "RPBE": [1.22, 1.22, 3.2, 5.3, 6.8], "log10_prefactor": 16.1}, {"step": "C* + H* → CH*", "times": "12", "rev-vdW-DF2": [-0.28, 0.75, 5.6, 7.0, 8.0], "r²SCAN+rVV10": [-0.4, 0.82, 4.9, 6.4, 7.5], "optB88-vdW": [-0.33, 0.76, 5.5, 7.0, 8.0], "RPBE": [-0.44, 0.75, 5.6, 7.0, 8.0], "bonds_at_the_saddle": "C–H 1.66 Å", "log10_prefactor": 13.7}, {"step": "CH* + O* → HCO*", "times": "12", "rev-vdW-DF2": [0.82, 1.47, -2.3, 0.4, 2.4], "r²SCAN+rVV10": [0.61, 1.36, -1.2, 1.3, 3.1], "optB88-vdW": [0.83, 1.5, -2.7, 0.1, 2.1], "RPBE": [0.67, 1.46, -2.2, 0.5, 2.4], "bonds_at_the_saddle": "C–O 1.78 Å", "log10_prefactor": 13.3}, {"step": "2 H* → H2*, with no saddle by assumption", "times": "12", "values": "as above"}, {"step": "H2* → H2(g)", "times": "12", "values": "as above"}]}]}, "competing_reactions": {"fastest_steps_of_each_reactant_and_ligand": {"Co(iPr-amd)2*": [{"step": "Co(iPr-amd)2* → Co(iPr-amd)* + iPr-amd*", "values": "as above"}, {"step": "Co(iPr-amd)2* + H* → Co(iPr-amd)* + HiPr-amd*", "note": "Its top is the highest of several saddles.", "rev-vdW-DF2": [-0.19, 0.98, 4.2, 6.0, 7.2], "r²SCAN+rVV10": [0.05, 1.07, 3.2, 5.2, 6.5], "optB88-vdW": [-0.04, 0.98, 4.2, 6.0, 7.2], "RPBE": [-0.2, 0.74, 6.7, 8.0, 9.0], "bonds_at_the_saddle": "Co–N 3.71 Å, N–H 1.45 Å", "log10_prefactor": 14.6}, {"step": "Co(iPr-amd)2* → Co(CH3CH(CH2)NC(CH3)NCH(CH3)CH3)(iPr-amd)* + H*", "rev-vdW-DF2": [-0.93, 0.87, 2.9, 4.3, 5.2], "r²SCAN+rVV10": [-0.93, 1.16, -0.2, 1.7, 3.1], "optB88-vdW": [-0.76, 1.03, 1.1, 2.8, 4.0], "RPBE": [-0.38, 1.54, -4.3, -1.6, 0.2], "bonds_at_the_saddle": "C–H 1.52 Å", "log10_prefactor": 11.9}, {"step": "Co(iPr-amd)2* → Co(iPr-amd)2(g)", "rev-vdW-DF2": [3.02, 3.02, -10.8, -5.1, -1.2], "r²SCAN+rVV10": [3.11, 3.11, -11.7, -5.9, -1.8], "optB88-vdW": [3.23, 3.23, -12.9, -6.9, -2.7], "RPBE": [-1.28, 0.0, 13.0, 13.1, 13.1], "log10_prefactor": 21.4}], "HCOOH*": [{"step": "HCOOH* → HCOO* + H*", "values": "as above"}, {"step": "HCOOH* → HCOOH(g)", "rev-vdW-DF2": [0.65, 0.65, 9.8, 10.9, 11.6], "r²SCAN+rVV10": [0.79, 0.79, 8.3, 9.6, 10.6], "optB88-vdW": [0.69, 0.69, 9.4, 10.6, 11.4], "RPBE": [0.04, 0.04, 13.0, 13.1, 13.1], "log10_prefactor": 16.6}, {"step": "HCOOH* → COOH* + H*", "rev-vdW-DF2": [-0.44, 0.35, 8.7, 9.2, 9.6], "r²SCAN+rVV10": [-0.53, 0.27, 9.5, 9.9, 10.2], "optB88-vdW": [-0.35, 0.44, 7.7, 8.4, 8.9], "RPBE": [-0.12, 0.72, 4.7, 6.0, 6.8], "bonds_at_the_saddle": "C–H 1.22 Å", "log10_prefactor": 12.3}], "iPr-amd*": [{"step": "iPr-amd* + HCOOH* → HiPr-amd* + HCOO*", "rev-vdW-DF2": [-0.49, 0.4, 8.6, 9.2, 9.6], "r²SCAN+rVV10": [-0.28, 0.38, 8.8, 9.3, 9.7], "optB88-vdW": [-0.49, 0.35, 9.2, 9.7, 10.0], "RPBE": [-0.05, 0.69, 5.5, 6.6, 7.4], "bonds_at_the_saddle": "O–H 1.15 Å, N–H 1.44 Å", "log10_prefactor": 12.7}, {"step": "iPr-amd* → CH3CH(CH2)NC(CH3)NCH(CH3)CH3* + H*", "values": "as above"}]}, "the_precursor_alone": {"about": "One dose and purge of the precursor on the clean face at 400 °C, in rev-vdW-DF2's simulation.", "gases_given_off_less_taken_up_per_nm2": {"H2(g)": 14, "HCN(g)": 3.7, "Co(iPr-amd)2(g)": -0.97, "CH3CN(g)": 0.11, "HiPr-amd(g)": 0.014}, "left_on_each_nm2": {"C*": 11, "C2*": 0.18, "CN*": 0.071}, "one_of_its_routes": "Co(iPr-amd)2(g) → Co(s) + 4 HCN(g) + 15 H2(g) + 12 C*", "steps": [{"step": "Co(iPr-amd)2(g) → Co(iPr-amd)2*", "values": "as above"}, {"step": "Co(iPr-amd)2* → Co(iPr-amd)* + iPr-amd*", "values": "as above"}, {"step": "Co(iPr-amd)* → Co* + iPr-amd*", "values": "as above"}, {"step": "iPr-amd* → CH3CH(CH2)NC(CH3)NCH(CH3)CH3* + H*", "times": "2", "values": "as above"}, {"step": "CH3CH(CH2)NC(CH3)NCH(CH3)CH3* → CH3CH(CH)NC(CH3)NCH(CH3)CH3* + H*", "times": "2", "values": "as above"}, {"step": "CH3CH(CH)NC(CH3)NCH(CH3)CH3* → CH3CH(CH)NC(CH3)NCH(CH2)CH3* + H*", "times": "2", "values": "as above"}, {"step": "CH3CH(CH)NC(CH3)NCH(CH2)CH3* → CH3CH(CH)NC(CH3)NCH(CH)CH3* + H*", "times": "2", "values": "as above"}, {"step": "CH3CH(CH)NC(CH3)NCH(CH)CH3* → CH3CH(C)NC(CH3)NCH(CH)CH3* + H*", "times": "2", "values": "as above"}, {"step": "CH3CH(C)NC(CH3)NCH(CH)CH3* → CH3CH(CH)NC(CH3)N* + CH3CHC*", "times": "2", "values": "as above"}, {"step": "CH3CH(CH)NC(CH3)N* → CH3CH(C)NC(CH3)N* + H*", "times": "2", "values": "as above"}, {"step": "CH3CH(C)NC(CH3)N* → CH3C(N)N* + CH3CHC*", "times": "2", "values": "as above"}, {"step": "CH3C(N)N* → CH3CN* + N*", "times": "2", "values": "as above"}, {"step": "CH3CHC* → CH2CHC* + H*", "times": "4", "values": "as above"}, {"step": "CH2CHC* → CHCHC* + H*", "times": "4", "values": "as above"}, {"step": "CH3CN* → CH2CN* + H*", "times": "2", "values": "as above"}, {"step": "CH2CN* → CHCN* + H*", "times": "2", "values": "as above"}, {"step": "CHCHC* → CHC* + CH*", "times": "4", "values": "as above"}, {"step": "CHCN* → CN* + CH*", "times": "2", "values": "as above"}, {"step": "CHC* → CH* + C*", "times": "4", "values": "as above"}, {"step": "CH* → C* + H*", "times": "8", "values": "as above"}, {"step": "CN* + H* → HCN*", "times": "2", "values": "as above"}, {"step": "CH* + N* → HCN*", "times": "2", "values": "as above"}, {"step": "HCN* → HCN(g)", "times": "4", "values": "as above"}, {"step": "2 H* → H2*, with no saddle by assumption", "times": "15", "values": "as above"}, {"step": "H2* → H2(g)", "times": "15", "values": "as above"}, {"step": "Co* → Co(s)", "values": "as above"}]}, "by_thermodynamics": {"about": "Each reactant's most favourable overall reaction by itself or with the film, whatever its rate, among the calculated solids and this network's gases, by rev-vdW-DF2's free energy at 300 °C.", "Co(iPr-amd)2": {"reaction": "Co(iPr-amd)2(g) → Co(s) + 15/2 C(s) + 2 N2(g) + 17/2 CH4(g)", "electronic energy, and free energy at 200, 300 and 400 °C with each gas at 1 bar, in eV": {"rev-vdW-DF2": [-4.5, -11.55, -12.83, -14.09], "r²SCAN+rVV10": [-3.9, -10.94, -12.23, -13.49], "optB88-vdW": [-4.57, -11.61, -12.9, -14.16], "RPBE": [-5.61, -12.66, -13.94, -15.2]}, "agreement": "The functionals agree on the sign at 300 °C, where they differ by up to 1.71 eV, or 13% of its mean size."}, "HCOOH": {"reaction": "HCOOH(g) → 3/4 CO2(g) + 1/4 CH4(g) + 1/2 H2O(g)", "electronic energy, and free energy at 200, 300 and 400 °C with each gas at 1 bar, in eV": {"rev-vdW-DF2": [-0.48, -0.78, -0.84, -0.9], "r²SCAN+rVV10": [-0.51, -0.81, -0.87, -0.93], "optB88-vdW": [-0.5, -0.8, -0.86, -0.92], "RPBE": [-0.62, -0.92, -0.98, -1.04]}, "agreement": "The functionals agree on the sign at 300 °C, where they differ by up to 0.14 eV, or 16% of its mean size."}}, "decomposition_in_the_gas": {"method": "Single points in Gaussian bases in our DFT code, on PBE0-D3(BJ) structures, for the single steps that a search with the learned potential OrbMol-v2 found likeliest. Saddles have transition-state theory's rates, and bonds that break without one a ceiling, from rejoining at every collision. The rates are for 10 Pa of the vapour in 100 Pa of N2, and are forward ones alone, so less is lost where the products rejoin. Surfaces, chains and routes of several steps aren't counted, and can be far faster. Against 5 measured rates of silanes' and aluminium alkyls' eliminations at high pressure, the rates were off by a mean factor of 18.1 in ωB97M-V, 19.8 in PBE0-D3(BJ) and 86.0 in r²SCAN-D4. As free-energy barriers, in ωB97M-V, 8 differences between them of over 0.2 eV (0.68 on average) were 29% off, and 100% had the right sign. So ωB97M-V missed our pass mark (tenfold, with differences under 50% off and 85% right in sign). No transition metal's rate was checked, nor the slowing at low pressure. These rates aren't in the simulation.", "Co(iPr-amd)2": {"fastest_at_400_°C": "Co(iPr-amd)2 → CoH(iPr-amd) + CH3CH(CH3)NC(CH3)NC(CH3)CH3", "log10 of the calculated channels' forward rate per second at 200, 300 and 400 °C": {"ωB97M-V": [-5.5, -2.3, 0.0], "PBE0-D3(BJ)": [-6.2, -1.9, 0.3], "r²SCAN-D4": [-5.7, -0.9, 1.3], "ωB97M(2)": [-6.5, -2.5, -0.1]}}, "HCOOH": {"fastest_at_400_°C": "HCOOH → H2O + CO", "log10 of the calculated channels' forward rate per second at 200, 300 and 400 °C": {"ωB97M-V": [-18.4, -13.1, -9.4], "PBE0-D3(BJ)": [-18.0, -12.8, -9.1], "r²SCAN-D4": [-16.7, -11.7, -8.2], "ωB97M(2)": [-18.3, -13.0, -9.3], "CCSD(T)": [-18.4, -13.1, -9.3]}}}}, "simulated_growth": {"about": "Simulated every 25 °C. Growth is the metal's atoms a nm² in the last cycle, and counts from 0.15. It's unlimited, as in chemical vapour deposition, if it's over 30 or if a dose of the precursor by itself still deposits over a quarter as much after 200 to 1,900 s of it, on the shared steps, which lack any traps or routes that this cycle's add. That deposit may then still be changing, by tenfold or more. What one reactant deposits otherwise is named at about that share, and etching is a net loss of the metal. Such rates assume an endless supply of gas. Self-limited growth needn't be saturated, since the cycle may clear the residues that stop a reactant by itself. A window is where growth is self-limited, the metal's share of the deposit is within 9 at.% of the film's, the precursor doesn't go on depositing with its residues, and no foreign solid is named. One is named only if it's favoured at the end of every dose (in unlimited growth, of the precursor's), among the elements and the incomplete set of compounds, nearly all binary, that were calculated. The face also has to hold over one atom a nm² of each of its foreign elements, even if only in whole ligands, so a solid may be favoured within a window too. Of several, the one that gains most for each of its atoms is named, though another may be more stable. Wherever growth passed those tests as self-limited, up to five cycles were also run with the precursor's dose 100 times as long, and likewise with that of any co-reactant with Al or Zn. The precursor's part of a deposit is its metal, and that co-reactant's is all the rest. Unless that part was then under 4.5 atoms a nm², or under 7.5 times the usual growth, whole runs followed with the dose 10 and 100 times as long, and one that swings gives its mean. A rise from one length to the next is steep if each usual dose's length adds over 0.15 atoms a nm², and over a quarter of the usual growth. Growth doesn't count as self-limited where that part passes 45 atoms a nm² (80 for the precursor on a metal, with a co-reactant of Si or B, or with one of Al or Zn where the precursor alone deposits under 0.15) with or after a steep rise, even if it then levels off. Where the hundredfold dose gave under 45, but over 13.5 and over 22.5 times the usual growth, a dose 1,000 times as long was run too, which counts only if its own rise is steep. All those runs start from the clean face, which a longer dose can poison sooner, so a rise can be missed. The amounts are given up to 400 °C, and not for the further runs. All four functionals put every checked deposition from a halide, a carbonyl or RuO4 too far uphill, by about half of its enthalpy's mean size, so a lack of growth, or etching, may be false even where they agree.", "doubt": "With no Hubbard U, rev-vdW-DF2 forms CoO from its elements with a static energy of -1.58 eV, 32% less in size than r²SCAN+rVV10's -2.33, so it may miss an oxide. As the precursor lands, a ligand already lets go of much of its hold on the metal, so its binding includes that, and its first barriers aren't those of the whole molecule. Whether a search finds such a form is partly chance, and can make similar precursors' binding differ by over 2 eV. The precursor's carbon has no sink in the model's main runs, so any that stays shuts the face, and limits the growth by assumption. A lack of deposition by the precursor alone, or a window's upper end, is therefore no sign that it's stable. In the other limit, if its carbon can also become graphite with no barrier, which may be too easy, the precursor alone first goes on depositing at 375 °C in rev-vdW-DF2. Only bare C atoms and chains become graphite, so any other fragments can jam the face, and delay that by over 100 K. Each functional takes free Co(iPr-amd)2 at its own lowest spin, with 1 unpaired electron in rev-vdW-DF2, but 3 in r²SCAN+rVV10 and 3 in RPBE. On the face they all began from rev-vdW-DF2's spin, so one that favours another may bind it too weakly, by up to several tenths of an eV. Near or below the simulated amounts of C*, DFT's layers rebuild the face or react, so their saturation is unsure, and a real face may go on reacting. Whether rev-vdW-DF2 has a window rests on which adsorbates are assumed to crowd each other.", "rev-vdW-DF2": {"outcomes": {"50 to 225 °C": "no growth of Co, with solid C favoured", "250 to 300 °C": "self-limited growth, with solid C favoured", "325 to 650 °C": "self-limited growth"}, "°C": [100, 150, 200, 250, 300, 350, 400], "Co in a cycle": [0, 0, 0, 0.16, 0.65, 0.78, 1.0], "Co from the precursor alone, with no sink for its carbon": [0, 0, 0, 0, 0, 0, 0], "Co from the precursor alone, if its residues can form solids, and its carbon graphite, with no barrier": [0.0096, 0, 0, 0, 0.016, 0.1, 0.6], "C left in broken ligands by its first dose": [10, 9.6, 8.4, 8.7, 10, 12], "at_225_°C_where_the_cycles_give_no_growth": {"left_on_each_nm2": {"C*": 11, "O*": 4.7, "CHC*": 0.073, "C2*": 0.069}, "most_limiting_step": "CH* + O* → HCO*, in the dose and purge of HCOOH. Its barrier on the bare face is 1.47 eV. Made ten times faster both ways, it raises the growth a few cycles later from 0.026 to 0.18, the most of 42 tried that pile up no residue. Over the last 20 of 200 more cycles the mean growth is 0.18 with that haste, and 0.026 without."}}, "r²SCAN+rVV10": {"outcomes": {"50 to 225 °C": "no growth of Co, with solid C favoured", "250 to 425 °C": "self-limited growth, with solid C favoured", "450 to 650 °C": "self-limited growth"}, "°C": [100, 150, 200, 250, 300, 350, 400], "Co in a cycle": [0, 0, 0.01, 0.18, 1.2, 0.91, 0.73], "Co from the precursor alone, with no sink for its carbon": [0, 0, 0, 0, 0, 0, 0], "Co from the precursor alone, if its residues can form solids, and its carbon graphite, with no barrier": [0, 0.03, 0.31, 2.1, 6.9, 28, 120], "C left in broken ligands by its first dose": [10, 8.7, 6.2, 7.0, 8.8, 9.4, 9.5], "at_225_°C_where_the_cycles_give_no_growth": {"left_on_each_nm2": {"O*": 4.6, "CHC*": 2.0, "C2H2*": 1.5, "C2*": 1.0}, "most_limiting_step": "CH2CH* + H* → C2H4*, in the dose and purge of HCOOH. Its barrier on the bare face is 0.50 eV. Made ten times faster both ways, it raises the growth a few cycles later from 0.034 to 0.77, the most of 48 tried that pile up no residue. Over the last 20 of 200 more cycles the mean growth is 0.77 with that haste, and 0.034 without."}}, "optB88-vdW": {"outcomes": {"50 to 225 °C": "no growth of Co, with solid C favoured", "250 to 275 °C": "self-limited growth, with solid C favoured", "300 to 650 °C": "self-limited growth"}, "°C": [100, 150, 200, 250, 300, 350, 400], "Co in a cycle": [0, 0, 0.0065, 0.45, 0.76, 0.93, 1.2], "Co from the precursor alone, with no sink for its carbon": [0, 0, 0, 0, 0, 0, 0], "Co from the precursor alone, if its residues can form solids, and its carbon graphite, with no barrier": [0.018, 0.026, 0.0083, 0, 0.018, 0.12, 0.72], "C left in broken ligands by its first dose": [10, 9.6, 9.4, 9.1, 8.8, 10, 12], "at_225_°C_where_the_cycles_give_no_growth": {"left_on_each_nm2": {"C*": 12, "O*": 5.0, "C2*": 0.083, "CHC*": 0.05}, "most_limiting_step": "CH2CH* + H* → C2H4*, in the dose and purge of HCOOH. Its barrier on the bare face is 0.53 eV. Made ten times faster both ways, it raises the growth a few cycles later from 0.047 to 0.56, the most of 44 tried that pile up no residue. Over the last 20 of 200 more cycles the mean growth is 0.56 with that haste, and 0.047 without."}}, "RPBE": {"outcomes": {"50 to 650 °C": "no growth of Co"}, "°C": [100, 150, 200, 250, 300, 350, 400], "Co in a cycle": [0, 0, 0, 0, 0, 0, 0], "Co from the precursor alone, with no sink for its carbon": [0, 0, 0, 0, 0, 0, 0], "Co from the precursor alone, if its residues can form solids, and its carbon graphite, with no barrier": [0, 0, 0, 0, 0, 0, 0], "C left in broken ligands by its first dose": [0, 0, 0, 0, 0, 0, 0], "at_400_°C_where_the_cycles_give_no_growth": {"left_on_each_nm2": {"O*": 4.8}}}, "rev-vdW-DF2, if every adsorbate crowds every other": {"50 to 225 °C": "no growth of Co, with solid C favoured", "250 to 650 °C": "no growth of Co"}}, "one_simulated_cycle": {"about": "Cycle 5 of rev-vdW-DF2's simulation at 375 °C, on each nm². Only the largest amounts are given.", "doses": [{"dose": "Co(iPr-amd)2", "gases_given_off_less_taken_up": {"H2(g)": 14, "HCN(g)": 3.2, "Co(iPr-amd)2(g)": -0.92, "CO(g)": 0.72, "CH3CN(g)": 0.08, "CO2(g)": 0.017, "HiPr-amd(g)": 0.015}, "left_after_its_purge": {"C*": 9.5, "O*": 3.3, "C2*": 0.35, "CN*": 0.25, "N*": 0.11}}, {"dose": "HCOOH", "gases_given_off_less_taken_up": {"HCOOH(g)": -8500000, "H2(g)": 8500000, "CO2(g)": 8500000, "CO(g)": 6300, "H2O(g)": 6300, "HCN(g)": 0.32, "C2H4(g)": 0.023}, "left_after_its_purge": {"O*": 4.1}}]}, "simulated_window_up_to_400_°C": {"rev-vdW-DF2": "325 to 400 °C", "r²SCAN+rVV10": "none", "optB88-vdW": "300 to 400 °C", "RPBE": "none", "agreement": "The functionals disagree on whether there is one.", "rev-vdW-DF2, if every adsorbate crowds every other": "none", "rev-vdW-DF2, if the steps whose tops weren't found have no barrier": "325 to 400 °C", "what the precursor's own deposition leaves of each window if its carbon can also become graphite with no barrier": {"rev-vdW-DF2": "325 to 350 °C", "optB88-vdW": "300 to 350 °C"}, "caveat": "Within rev-vdW-DF2's window, a long dose of the precursor by itself favours solid C. It might go on decomposing on that solid, which the model can't show, so a real window may end far lower.", "solids_within_a_cycle": "At 375 °C rev-vdW-DF2 favours solid C after Co(iPr-amd)2, by 0.70 eV an atom. The model keeps such atoms on top, for another dose to remove, so a real film may be less pure, or that solid.", "self-limited growth, without the window's other conditions": {"rev-vdW-DF2": "250 to 400 °C", "r²SCAN+rVV10": "250 to 400 °C", "optB88-vdW": "250 to 400 °C", "RPBE": "none"}}}